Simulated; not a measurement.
{"formula": "TaNb3Te8", "space_group": "P-6m2", "property": "magnetic moments under pressure", "method": {"name": "r²SCAN+rVV10, from cells of slightly less and more volume with the shape and atoms relaxed, at 0 K", "program": "dft", "known_error": "In our tests of r²SCAN on three strongly magnetic metals, the net moment's fall with pressure was within 12% of the measured one in two of them, but three times too small in YFe₂, and in 29 crystals whose d ln m/d ln V was 1 or more, another meta-GGA found no magnetic order in half, and typically differed by a factor of two in the rest."}, "notes": ["Its molecules, chains or layers are only weakly bound to one another, so the modulus, and any slope per GPa, is rough.", "The values leave out spin–orbit coupling.", "The remaining notes are on the crystal's structure and ground state.", "r²SCAN+rVV10 can give a metal moments that are too large, or that the real one lacks, and can choose the wrong order."], "caution": "The crystal's structure or ground state is in some doubt; see the notes after the results.", "values": {"log_moment_slope_with_log_volume": 2.52, "hydrostatic_bulk_modulus_GPa": 25.5}, "structure": {"cell": {"a": 3.703, "c": 27.785}, "sites": [["Ta", "1a", 0, 0, 0], ["Nb", "1d", "1/3", "2/3", 0.5], ["Nb", "2h", "1/3", "2/3", 0.2514], ["Te", "2g", 0, 0, 0.4345], ["Te", "2h", "1/3", "2/3", 0.0652], ["Te", "2i", "2/3", "1/3", 0.1855], ["Te", "2i", "2/3", "1/3", 0.3165]], "relaxed_in": "r²SCAN+rVV10", "starting_structure": "a calculated one, made by putting other elements into a structure from the Materials Project or the Crystallography Open Database and relaxing it with the learned potential PET-OMat"}, "ground_state": {"method": "r²SCAN+rVV10", "program": "dft", "energy_above_hull_meV_per_atom": 11, "magnetic_order": "ferrimagnetic", "kind_of_order_is_decided_in_this_method": false}, "notes_on_the_results": {"notes": ["With 2% less and more volume (steps of 0.02 in ln V), and the shape and atoms relaxed, in the same magnetic order, the pressure changes by +0.60 and −0.42 GPa, which is a bulk modulus of 25.5 GPa. Each 1% of volume changes a by 0.13% and c by 0.74%.", "The integral of the spin density's size, which is 0.31 μB per atom, changes by −4.99% when squeezed and by +5.09% when stretched, so d ln m/d ln V is 2.52. The net moment changes by −0.011 and −0.004 μB per formula unit.", "The remaining notes are on the crystal's structure and ground state.", "The magnetic order is undecided, since the lowest states are too close to rank with confidence.", "A further run with spin–orbit coupling ended with markedly other moments than the ground state's, which may or may not be the coupling's doing."]}, "run_times": {"this_property": ["r²SCAN+rVV10 relaxation in a fixed cell, 7 runs (12 atoms, 338 k-points, spin-polarised): from 64 s (3 steps) to 2.3 min (5 steps) on 16 vCPUs, summing to 10 min."]}}